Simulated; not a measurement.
{"material": "amorphous Hf₅₂Zr₃₁Si₁₇ oxide", "family": "optical oxide films and glasses", "design": {"base": "Hf", "second": "Si", "second_percent": 17, "third": "Zr", "third_percent": 31, "fourth": null, "fourth_percent": 0}, "nominal_atomic_percent": {"Hf": 17.33, "O": 66.67, "Si": 5.67, "Zr": 10.33}, "method": "One cell of this glass, which learned potentials quenched from the melt and DFT then relaxed. One cell's values scatter about the glass's. Springs kept the hot anions from pairing. So fast a quench leaves more disorder than a real glass has, and the composition may really crystallise or unmix. VASP then calculated the cells in r²SCAN+rVV10 at one k-point, without spin. A cell counts as relaxed if no force is over 0.15 eV/Å. A learned potential proposes how the ions follow a strain or a field, and directions in which it slides are pinned. That can leave one cell's modulus a fifth too high. The moduli are Voigt's averages, an upper bound. Neighbours are counted within 1.32 times the cation's usual distance to its three nearest anions, and their means are over the cations. The mean bond length averages each kind of bond's median. The formation energy is from the elements' crystals and molecules, whose runs had their own cutoff and k-meshes, with no correction. The electrons' responses are plain r²SCAN's. The spectrum is of independent electrons on a finer mesh, with the empty bands raised by HSE06's shift. Tauc's line is fitted where α is 30,000 to 200,000 per cm, and no gap is given where it ends well below the cells' lowest transitions. The index is at 633 nm, from ε∞ in a finite field, with that spectrum's dispersion.", "check_against_measurements": {"summary": "Against measurements on dense films and bulk glasses of oxides and oxynitrides, this method's mean error, and its root-mean-square error in a change, were: density 1% low and 5% (45 cases); Young's modulus 18% low and 21% (29 cases); index 1% high and 3% (34 cases); dielectric constant κ 3% low and 37% (76 cases); Tauc gap 13% low and 23% (31 cases, and 1 with no value). Over amorphous materials of all sorts, they were 1% high and 2% for 50 bond lengths, and 1% high and 13% for 53 coordination numbers. No formation energy or thermal conductivity was compared.", "properties": {"density": {"bar": "met", "least_change_taken_as_resolved": "12%"}, "Young's modulus": {"bar": "missed, with an error in a change of 21% (23% among films), against a bar of 11% and 64% for predicting no change", "least_change_taken_as_resolved": "26%"}, "refractive index": {"bar": "missed, with an error in a change of 4.1% among films, against a bar of 3.5% and 19% for predicting no change", "least_change_taken_as_resolved": "7%"}, "dielectric constant κ": {"bar": "missed, with an error in a change of 37% (45% among films), against a bar of 15% and 90% for predicting no change", "least_change_taken_as_resolved": "57%"}, "Tauc gap": {"bar": "missed, with an error in a change of 23%, against a bar of 9% and 39% for predicting no change", "least_change_taken_as_resolved": "26%"}, "mean bond length": {"bar": "missed, with an error in a change of 2.7% among films, against a bar of 2% and 22% for predicting no change", "least_change_taken_as_resolved": "4%"}, "mean coordination number": {"bar": "missed, with an error in a change of 13% (15% among films), against a bar of 10% and 69% for predicting no change", "least_change_taken_as_resolved": "17%"}}}, "known_limit": "In the comparison with measurements, five of nine films with much La or Zr had a calculated κ of 1.6 to 1.8 times the measured one, though two of LaLuO₃ had a third too little. So a rise in κ that comes from adding either may not be real.", "atoms_in_the_cell": {"Hf": 17, "O": 66, "Si": 6, "Zr": 10}, "density_g_per_cm3": 6.782, "youngs_modulus_gpa": 127.928, "mean_coordination": 5.879, "mean_bond_length_angstrom": 2.054, "formation_energy_ev_per_atom": -3.562, "static_dielectric_constant": 15.639, "refractive_index": 1.993, "tauc_gap_ev": 5.371, "bulk_modulus_gpa": 77.819, "shear_modulus_gpa": 52.172, "electronic_dielectric_constant": 3.863, "hse06_gap_between_levels_at_gamma_ev": 5.041, "failures": [], "structure_from_the_learned_potential": {"cubic_cell_side_angstrom": 10.828, "positions_angstrom": {"Hf": [[3.876, 5.035, 1.683], [5.003, 7.708, 10.263], [5.061, 9.883, 5.392], [6.011, 0.498, 8.827], [0.441, 0.564, 6.508], [3.0, 9.381, 8.315], [8.113, 1.326, 5.703], [3.52, 1.452, 6.72], [3.421, 7.911, 2.84], [6.444, 6.936, 4.097], [4.983, 6.75, 7.092], [9.645, 1.834, 9.02], [8.138, 9.023, 6.336], [9.504, 7.921, 3.002], [8.297, 8.193, 9.259], [9.751, 0.453, 2.111], [9.754, 5.117, 0.282]], "O": [[8.445, 6.303, 10.066], [1.465, 8.447, 7.084], [3.809, 8.484, 6.347], [4.719, 3.748, 2.866], [9.144, 2.103, 1.255], [2.715, 9.882, 2.61], [2.144, 0.227, 7.571], [2.736, 0.917, 0.195], [5.541, 5.605, 5.42], [10.539, 0.005, 8.431], [5.93, 2.224, 4.654], [8.654, 9.624, 1.766], [6.755, 1.955, 7.217], [2.131, 4.514, 4.075], [0.908, 1.029, 2.417], [8.993, 1.328, 3.746], [8.279, 8.1, 4.558], [4.389, 2.038, 8.586], [4.598, 5.757, 10.769], [4.02, 3.359, 6.147], [8.152, 4.385, 1.369], [6.875, 8.573, 10.799], [6.148, 3.784, 10.1], [4.906, 6.414, 2.745], [4.383, 1.214, 2.503], [9.677, 1.966, 7.038], [2.459, 4.329, 8.35], [2.115, 7.79, 4.407], [1.62, 2.269, 6.247], [10.735, 0.57, 10.809], [7.921, 1.117, 9.683], [6.382, 7.017, 8.717], [2.333, 6.289, 2.037], [0.048, 9.51, 2.876], [0.288, 5.433, 9.657], [7.836, 4.897, 7.042], [1.209, 10.722, 4.821], [9.444, 10.522, 5.942], [4.635, 9.827, 9.723], [0.592, 2.876, 9.413], [1.644, 9.465, 9.778], [10.234, 4.019, 4.077], [0.274, 4.605, 7.062], [9.872, 8.97, 10.152], [4.723, 10.604, 7.356], [8.973, 7.648, 7.477], [2.992, 3.609, 0.351], [7.925, 5.471, 4.033], [6.924, 10.542, 5.443], [10.161, 6.532, 1.708], [3.857, 0.508, 5.046], [4.061, 8.504, 1.001], [3.804, 7.482, 8.694], [6.294, 7.956, 6.084], [5.692, 1.155, 10.776], [5.318, 4.818, 7.929], [8.772, 3.654, 9.687], [10.44, 6.568, 4.354], [2.907, 6.201, 6.376], [6.792, 2.32, 2.309], [8.074, 3.327, 5.179], [7.357, 9.75, 8.201], [5.013, 8.546, 3.909], [7.419, 7.605, 2.304], [6.086, 10.082, 1.961], [0.343, 4.031, 1.442]], "Si": [[1.374, 10.468, 3.264], [2.36, 7.714, 5.989], [0.843, 4.378, 8.616], [0.168, 10.06, 9.815], [7.146, 9.015, 1.522], [5.358, 2.299, 3.129]], "Zr": [[7.273, 5.065, 8.935], [7.28, 2.488, 0.306], [0.698, 5.35, 3.003], [2.213, 4.24, 5.995], [1.424, 2.185, 0.579], [6.112, 3.723, 6.1], [4.319, 10.704, 1.015], [9.306, 5.14, 5.518], [4.144, 3.81, 9.441], [8.529, 3.375, 3.062]]}}, "structure_relaxed_by_dft": {"cubic_cell_side_angstrom": 10.818, "positions_angstrom": {"Hf": [[3.875, 5.029, 1.684], [5.002, 7.691, 10.245], [5.054, 9.869, 5.39], [6.006, 0.502, 8.825], [0.444, 0.559, 6.506], [2.999, 9.372, 8.309], [8.108, 1.324, 5.674], [3.523, 1.446, 6.711], [3.42, 7.898, 2.828], [6.436, 6.928, 4.093], [4.969, 6.745, 7.084], [9.632, 1.837, 8.998], [8.124, 9.016, 6.329], [9.486, 7.914, 3.001], [8.29, 8.183, 9.246], [9.743, 0.457, 2.115], [9.752, 5.128, 0.282]], "O": [[8.433, 6.3, 10.062], [1.446, 8.446, 7.082], [3.791, 8.475, 6.344], [4.7, 3.735, 2.883], [9.143, 2.106, 1.255], [2.707, 9.86, 2.598], [2.148, 0.224, 7.563], [2.726, 0.926, 0.202], [5.542, 5.605, 5.417], [10.54, 0.011, 8.429], [5.935, 2.202, 4.661], [8.646, 9.623, 1.766], [6.738, 1.957, 7.211], [2.16, 4.522, 4.05], [0.909, 1.031, 2.429], [8.976, 1.336, 3.746], [8.262, 8.08, 4.561], [4.386, 2.027, 8.583], [4.603, 5.738, 10.749], [4.02, 3.358, 6.134], [8.144, 4.386, 1.348], [6.871, 8.565, 10.788], [6.142, 3.761, 10.088], [4.917, 6.402, 2.731], [4.384, 1.203, 2.505], [9.664, 1.966, 7.022], [2.461, 4.314, 8.326], [2.108, 7.782, 4.396], [1.616, 2.265, 6.237], [10.723, 0.573, 10.808], [7.91, 1.119, 9.663], [6.371, 7.015, 8.705], [2.336, 6.287, 2.021], [0.044, 9.501, 2.874], [0.298, 5.444, 9.646], [7.834, 4.908, 7.043], [1.218, 10.695, 4.826], [9.434, 10.51, 5.942], [4.635, 9.811, 9.71], [0.589, 2.879, 9.393], [1.653, 9.461, 9.782], [10.24, 4.021, 4.088], [0.268, 4.608, 7.048], [9.86, 8.961, 10.148], [4.722, 10.589, 7.344], [8.962, 7.632, 7.466], [2.988, 3.611, 0.354], [7.93, 5.466, 4.013], [6.918, 10.532, 5.437], [10.162, 6.535, 1.71], [3.843, 0.5, 5.034], [4.069, 8.489, 0.996], [3.793, 7.472, 8.685], [6.273, 7.967, 6.086], [5.688, 1.143, 10.776], [5.312, 4.814, 7.921], [8.77, 3.654, 9.679], [10.433, 6.569, 4.354], [2.898, 6.194, 6.365], [6.79, 2.34, 2.313], [8.069, 3.34, 5.186], [7.347, 9.734, 8.196], [5.001, 8.523, 3.911], [7.422, 7.595, 2.3], [6.071, 10.063, 1.973], [0.336, 4.03, 1.446]], "Si": [[1.373, 10.455, 3.266], [2.339, 7.707, 5.983], [0.847, 4.383, 8.603], [0.172, 10.052, 9.816], [7.142, 9.008, 1.521], [5.355, 2.291, 3.136]], "Zr": [[7.261, 5.059, 8.937], [7.284, 2.484, 0.313], [0.703, 5.361, 3.006], [2.213, 4.227, 5.975], [1.405, 2.194, 0.583], [6.11, 3.72, 6.098], [4.308, 10.691, 1.008], [9.308, 5.143, 5.54], [4.14, 3.807, 9.441], [8.534, 3.4, 3.062]]}}, "run_times": ["melt and quench on the learned potential PET-MAD-S 1.6 (with VASP's single points, to correct its pressure), 6 runs (99 to 102 atoms): 5,488 to 7,656 s each on 4 vCPUs (Intel Xeon).", "r²SCAN+rVV10 relaxation in VASP, 6 runs (99 to 102 atoms): 289 to 756 s each on 16 vCPUs (AMD EPYC, Intel Xeon).", "r²SCAN response to a field in VASP, 4 runs (99 to 102 atoms): 1,697 to 3,050 s each on 16 vCPUs (AMD EPYC).", "r²SCAN+rVV10 force constants in VASP, 4 runs (99 to 102 atoms): 503 to 1,190 s each on 16 vCPUs (AMD EPYC, Intel Xeon).", "r²SCAN+rVV10 elastic constants in VASP, 6 runs (99 to 102 atoms): 886 to 1,419 s each on 16 vCPUs (AMD EPYC).", "HSE06 levels in VASP, 4 runs (99 to 102 atoms): 254 to 330 s each on 16 vCPUs (AMD EPYC).", "r²SCAN optical spectrum in VASP, 4 runs (99 to 102 atoms): 490 to 1,277 s each on 16 vCPUs (AMD EPYC, Intel Xeon)."]}